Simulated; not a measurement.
{"formula": "TlYSe2", "space_group": "R-3m", "property": "spin–orbit splittings at the band edges", "method": {"name": "r²SCAN with spin–orbit coupling", "program": "dft", "known_error": "In our tests on 11 semiconductors with no atom heavier than tellurium, r²SCAN's split-off energies were typically 5% under the measured ones (in Carrier and Wei, arXiv:cond-mat/0403409), while its gaps are usually too narrow, and its spin splittings have had only one test against measurement (Sakano et al., arXiv:1205.3005)."}, "notes": ["The bands, and so the gap, were made self-consistent with spin–orbit coupling, with no atom moved.", "The crystal has an inversion, which with time reversal keeps every level twofold, so no band's spins are split.", "Coordinates of k are in the reciprocal axes of the conventional cell.", "The remaining notes are on the crystal's structure and ground state.", "The gap in r²SCAN+rVV10 is typically 20 to 30% too narrow, by our tests."], "structure": {"cell": {"a": 4.141, "c": 23.077}, "sites": [["Tl", "3a", 0, 0, 0], ["Y", "3b", 0, 0, 0.5], ["Se", "6c", 0, 0, 0.2354]], "relaxed_in": "r²SCAN+rVV10", "starting_structure": "a calculated one from the Materials Project"}, "values": {"r²SCAN_gap_without_the_coupling_eV": 1.5, "r²SCAN_gap_with_the_coupling_eV": 1.41, "valence_top_at": "zone-boundary point k = (0, 0, 1.5)", "conduction_bottom_at": "near k = (0, 0.44, 1.03)", "valence_spin_splitting_meV": 0, "valence_spin_splitting_coefficient_α_eV_Å": 0, "conduction_spin_splitting_meV": 0, "conduction_spin_splitting_coefficient_α_eV_Å": 0}, "ground_state": {"method": "r²SCAN+rVV10", "program": "dft", "energy_above_hull_meV_per_atom": 0, "magnetic_order": "none"}, "notes_on_the_results": {"notes": ["Without the coupling, neither edge is a threefold level that lies clear of the other bands, so no split-off energy is given."]}, "run_times": {"this_property": ["r²SCAN single point, 2 runs (4 atoms): 6 s (100 k-points) and 8 s (392 k-points) on 4 vCPUs (AMD EPYC).", "r²SCAN single point with band energies, 3 runs (4 atoms, 100 k-points): from 5 s (bands at 26 k-points) to 7 s (bands at 11 k-points) on 4 vCPUs (AMD EPYC), summing to 19 s.", "r²SCAN+SOC single point with band energies (4 atoms, 100 k-points, with a search for the band edges over many further k-points): 7 s on 16 vCPUs (AMD EPYC).", "Together these used 4.1 vCPU-minutes."]}}